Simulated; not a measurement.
{"formula": "HgZnS2", "space_group": "Pna2_1", "property": "lattice thermal conductivity", "of": {"temperature_K": 600}, "method": {"name": "the phonons' Boltzmann equation with three-phonon, four-phonon and isotope scattering, and wave-like tunnelling between branches, on forces from r²SCAN", "program": "The DFT code, phono3py 4.13 and FourPhonon 1.3, with our own scripts for the force constants", "known_error": "In our tests near 300 K, some in PBEsol, crystals that were too anharmonic for this method or had imaginary modes came out at 0.3 to 4 times the measured value."}, "notes": ["Hg and Zn are ordered here on sites with like surroundings, over which a real sample may mix them at random. The conductivity is the ordered model's. Scattering by disorder is left out, so the disordered alloy's may be several times lower, above all where it mixes unlike masses.", "Wavevectors q are in the reciprocal axes of the conventional cell.", "The values leave out spin–orbit coupling."], "caution": "Some of these results are doubtful; see the notes after them.", "values": {"conductivity_W_per_m_K": null}, "structure": {"cell": {"a": 6.876, "b": 8.001, "c": 6.549}, "sites": [["Hg", "4a", 0.0878, 0.1244, 0], ["Zn", "4a", 0.0781, 0.6258, 0.0032], ["S", "4a", 0.0664, 0.6099, 0.6467], ["S", "4a", 0.0975, 0.1397, 0.6096]], "relaxed_in": "r²SCAN", "starting_structure": "a calculated one from the Alexandria database"}, "ground_state": {"method": "r²SCAN", "program": "dft", "energy_above_hull_meV_per_atom": 22, "magnetic_order": "none"}, "notes_on_the_results": {"notes": ["The conductivity isn't settled, since in displacements as large as thermal motion's at 600 K the cubic forces are 33.6% of the harmonic ones, and we trust force constants of the lattice at rest only up to 30%. Its phonons' widths are on average 7.3% of their frequencies. The fitted force constants give no imaginary phonon.", "The solution itself came to 0.62 W/(m K), as a mean over directions. That and the figures below may be far off, and count as no values. In our tests, crystals that were too anharmonic mostly came out at 0.4 to 0.9 times their measured conductivities, but CuI at 4 times. The force constants were fitted to the forces in 86 randomly displaced supercells, with Born charges found by perturbation theory with r²SCAN.", "By direction, the solution came to 0.62 W/(m K) along a, 0.63 along b and 0.61 along c.", "The heat capacity is 1.80 MJ/(m³ K). In displacements as large as classical thermal motion's, the cubic forces are 34% of the harmonic ones. The strongest bonds set that figure, which says little of a loosely held atom. Over all the modes, most of which carry little heat, the phonons' widths are on average 7.3% of their frequencies, and would be 4.5% without four-phonon scattering. Four-phonon collisions make 35% of the scattering of those that carry the heat.", "Half of the heat is carried by phonons below 26 cm⁻¹, and nine tenths below 116, in a spectrum that reaches 329 and whose widest gap runs from 160 to 218. Half is carried by free paths of over 15 nm, in modes that hold 0.35% of the heat capacity. Half is carried by phonons that are faster than 1.7 km/s, and half by those that live longer than 9.6 ps. These medians follow whichever modes still carry the heat, so more scattering can raise them.", "By frequency, in steps of 20 cm⁻¹ from zero, the shares of the heat are 37, 26, 7, 1, 7, 13 and 5%, with 3% above 140. By branch, counted from the lowest at each wavevector, the first 6 carry 25, 23, 11, 0, 2 and 1%, and the other 42 together 38%.", "These are the 8 modes with the largest shares of the heat on this mesh of 441 wavevectors, each with its number of equivalent wavevectors, its frequency, speed and lifetime, and their joint share: branch 3 at q = (0, 1/7, 0), ×2, 24 cm⁻¹, 3.7 km/s, 16 ps, 4.4%; branch 3 at q = (1/7, 0, 0), ×2, 26 cm⁻¹, 3.0 km/s, 18 ps, 4.1%; branch 1 at q = (1/7, 0, 0), ×2, 13 cm⁻¹, 1.7 km/s, 51 ps, 3.7%; branch 2 at q = (0, 1/7, 0), ×2, 11 cm⁻¹, 1.8 km/s, 58 ps, 3.7%; branch 1 at q = (0, 1/7, 1/9), ×4, 14 cm⁻¹, 1.7 km/s, 38 ps, 3.6%; branch 1 at q = (1/7, 0, 1/9), ×4, 16 cm⁻¹, 1.6 km/s, 36 ps, 3.3%; branch 1 at q = (0, 1/7, 0), ×2, 11 cm⁻¹, 1.8 km/s, 46 ps, 2.8%; branch 2 at q = (0, 1/7, 1/9), ×4, 18 cm⁻¹, 2.1 km/s, 18 ps, 2.7%. The modes nearest Γ also stand for the longer waves that the mesh misses, so their shares, and those of the lowest frequencies, depend on the mesh. The four-phonon rates are sampled at random, so the lifetime and share of a mode that is scattered mostly that way can be far off.", "It would be 63% higher without four-phonon scattering, the same with one isotope of each element, and the same by relaxation times. Tunnelling between modes gives 26% of it, or 0.16 W/(m K), which is left out of the shares of the heat above. Our own correction for the longest sound waves, which phono3py's mesh samples poorly, gives 14% of the conductivity. In grains of 100 nm, whose walls scatter every phonon, it is 0.51 W/(m K), or 82% as much. That includes 0.16 W/(m K) of tunnelling, which was calculated again with the walls' scattering added to the modes' widths. Of the heat in those grains, tunnelling aside, half is carried below 32 cm⁻¹ and nine tenths below 120, and the lowest three branches carry 48%. With tunnelling, the conductivity within such a grain is 0.51 W/(m K) along a, 0.51 along b and 0.52 along c. Tunnelling isn't calculated again for the mean values without four-phonon scattering and with one isotope of each element, but is held at 0.16 W/(m K).", "By the fitted force constants, the lowest optical mode at Γ is 30 cm⁻¹, moving the atoms mostly along a, with 91% of its kinetic energy on Hg; and the lowest mode of the waves that double the cell, at q = (1/2, 0, 0), is 27 cm⁻¹, with 85% of its kinetic energy on Hg. Under 40 cm⁻¹ the fit can be off by tens of cm⁻¹, and can hide a weak instability. A mode can be low because its atoms are heavy, so these shares needn't show which atom is held most loosely.", "At 600 K its phonons are strongly damped. Heat then also shifts their frequencies, which is left out, and can change the value by a third or more.", "A separate calculation of its harmonic spectrum, by frozen waves, found no imaginary mode at its own wavevectors.", "The remaining notes are on the crystal's structure and ground state.", "Without spin–orbit coupling, a narrow gap in r²SCAN of a compound of Sb, Te, Hg or Tl can be too wide as well as too narrow."]}, "run_times": {"this_property": ["Drawing of randomly displaced supercells: 2 s on 4 vCPUs (AMD EPYC).", "r²SCAN single point, 90 runs: from 9 s (48 atoms, 2×2×2 k-mesh) to 56 s (80 atoms, 12 k-points) on 16 vCPUs (Intel Xeon), summing to 39 min.", "r²SCAN DFPT permittivity and Born charges with their ground state (16 atoms, 72 k-points, 294-point k-mesh for the density and further k-points of its own for the field's response): 3.5 min on 16 vCPUs (Intel Xeon).", "phono3py and FourPhonon, phonon Boltzmann transport with three-phonon scattering and randomly sampled four-phonon processes, after a fit of force constants to given forces (16 atoms, 441 three-phonon q-points): 2.7 min on 16 vCPUs (AMD EPYC).", "Together these used 12 vCPU-hours."]}}